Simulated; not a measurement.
{"material": "amorphous Co₆₂P₂₄Si₁₄", "nominal_atomic_percent": {"Co": 62.0, "P": 24.0, "Si": 14.0}, "how_its_cells_were_made": "The learned potential PET-OMat-S 1.0 cooled 4 melts of about 100 atoms (starting temperature 1500 to 1800 K) at 17 to 19 K/ps, with its pressure corrected to DFT's, to 45% of their starting temperature, and then to 300 K in a few ps. VASP, in r²SCAN at one k-point, with collinear spin from a ferromagnetic start, then relaxed each glass's atoms and volume at 0 K. So fast a quench leaves more disorder than a real glass has, and the composition may really crystallise or unmix.", "cell": "Number 3 of 4. One cell's values scatter about the glass's.", "atoms_in_the_cell": {"Co": 62, "P": 24, "Si": 14}, "structure": {"method": "A learned potential's quench, relaxed in r²SCAN by VASP.", "cubic_cell_side_angstrom": 10.341, "positions_angstrom": {"Co": [[10.19, 4.23, 2.96], [9.69, 8.69, 7.52], [0.91, 0.4, 1.69], [6.32, 1.8, 3.89], [3.11, 2.99, 8.13], [9.79, 6.87, 3.05], [7.8, 7.33, 1.46], [4.1, 2.84, 3.29], [9.47, 0.92, 7.42], [4.67, 6.38, 9.72], [8.33, 9.24, 5.46], [5.4, 2.71, 10.03], [4.17, 0.52, 4.61], [6.3, 4.36, 3.36], [6.59, 3.82, 5.83], [2.95, 5.73, 7.96], [5.46, 2.39, 7.48], [4.94, 9.3, 6.57], [5.95, 8.95, 2.48], [1.34, 7.49, 6.4], [7.17, 4.23, 8.41], [7.49, 1.5, 9.07], [5.78, 8.55, 8.91], [8.89, 5.37, 10.03], [1.59, 8.29, 0.27], [6.24, 7.88, 4.87], [0.69, 10.34, 9.21], [1.28, 4.01, 6.86], [2.07, 7.46, 4.04], [9.04, 3.99, 6.44], [2.39, 2.12, 5.52], [5.93, 6.26, 7.23], [3.68, 5.43, 3.83], [1.64, 10.29, 4.14], [9.41, 1.48, 0.31], [8.31, 1.51, 5.34], [3.93, 7.05, 5.82], [8.17, 2.85, 2.21], [5.71, 6.51, 2.53], [0.33, 5.61, 5.01], [1.39, 2.1, 10.14], [3.2, 1.53, 1.39], [7.9, 5.88, 5.0], [7.01, 0.17, 7.17], [2.3, 3.86, 1.79], [0.73, 5.76, 1.04], [1.39, 10.21, 6.77], [9.61, 9.54, 3.4], [8.21, 7.99, 9.39], [9.07, 9.43, 0.86], [4.09, 4.34, 6.15], [1.45, 4.36, 9.38], [10.25, 1.75, 3.69], [0.43, 6.79, 8.98], [3.22, 9.3, 2.25], [6.96, 0.87, 1.27], [6.55, 4.91, 0.75], [3.33, 9.56, 8.64], [4.81, 10.05, 0.41], [8.46, 6.34, 7.56], [3.13, 6.62, 1.67], [9.64, 3.06, 8.8]], "P": [[6.39, 10.27, 5.1], [4.67, 7.95, 0.97], [2.38, 6.24, 10.01], [0.29, 3.39, 5.05], [10.09, 5.0, 8.06], [6.91, 9.15, 0.47], [2.53, 10.33, 0.15], [3.29, 3.15, 10.29], [7.74, 2.39, 7.19], [7.95, 8.08, 3.54], [8.84, 10.13, 9.14], [6.87, 6.28, 9.37], [5.61, 5.71, 5.0], [4.08, 7.63, 7.91], [2.34, 5.59, 5.74], [1.5, 5.6, 3.05], [5.96, 2.78, 1.84], [4.81, 2.49, 5.36], [9.51, 7.3, 5.8], [1.46, 8.55, 8.25], [9.81, 7.4, 0.57], [10.09, 0.18, 5.35], [8.89, 0.79, 2.27], [2.05, 1.92, 3.15]], "Si": [[3.6, 0.88, 7.05], [8.31, 3.58, 4.29], [7.21, 8.23, 7.14], [7.88, 3.21, 0.02], [4.89, 4.42, 8.41], [8.21, 5.29, 2.4], [2.91, 9.1, 5.52], [1.16, 1.88, 7.84], [1.0, 8.58, 2.46], [4.93, 0.66, 2.48], [4.26, 7.81, 3.66], [10.25, 3.6, 0.79], [5.37, 0.53, 8.75], [4.44, 4.71, 1.69]]}}, "density": {"method": "The volume that VASP's r²SCAN gave after the learned potential's quench.", "known_error": "Against 31 measured amorphous metals it was 3% high on average, and its root-mean-square error in a change was 9%.", "g_per_cm3": 7.19}}